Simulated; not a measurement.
{"formula": "ZrNbPd14", "space_group": "P4/mmm", "property": "Bader charges", "method": {"name": "r²SCAN, with Bader's analysis of the density", "program": "our DFT code", "known_error": "In our tests on over 100 crystals, our DFT code's and VASP's mean charges of an element differed by 0.01 e in the median, and by about 0.3 e at most, in perchlorates, where our DFT code's match a calculation with all the electrons."}, "notes": ["Sites are numbered by element in the order of the structure's list, and are given only where an element's atoms differ by 0.05 e or more.", "A Bader charge is not an oxidation state: in a salt it's usually smaller, and in an alloy it also counts how the atoms share the space.", "Our own script averages the atoms' charges, and gives any maximum of the density on a bond between two like atoms of a non-metal or metalloid to those atoms.", "Electrons between the atoms, as in an electride, count as an atom's unless the density has a maximum there."], "values": {"mean_charges_e": {"Zr": 1.83, "Nb": 1.57, "Pd": -0.24}, "charges_of_unlike_sites_e": {"Pd1": -0.08, "Pd2": -0.06, "Pd3": -0.07, "Pd4": -0.44, "Pd5": -0.28}, "mean_basin_volumes_Å3": {"Zr": 11.9, "Nb": 12.6, "Pd": 15.8}}, "structure": {"cell": {"a": 5.583, "c": 7.862}, "sites": [["Zr", "1a", 0, 0, 0], ["Nb", "1c", 0.5, 0.5, 0], ["Pd", "1b", 0, 0, 0.5], ["Pd", "1d", 0.5, 0.5, 0.5], ["Pd", "2e", 0, 0.5, 0.5], ["Pd", "2f", 0, 0.5, 0], ["Pd", "8r", 0.2522, 0.2522, 0.2457]], "relaxed_in": "r²SCAN", "starting_structure": "a calculated one from the Alexandria database"}, "ground_state": {"method": "r²SCAN", "program": "our DFT code", "energy_above_hull_meV_per_atom": 40, "magnetic_order": "none"}, "run_times": {"this_property": ["Our DFT code, r²SCAN single point with Bader charges (16 atoms, 864 k-points): 35 s on 16 vCPUs (Intel Xeon)."]}}